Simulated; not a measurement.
{"formula": "CsCuIn2Br8", "space_group": "R-3", "property": "electric field gradients and quadrupole couplings", "method": {"name": "r²SCAN+rVV10", "program": "dft", "known_error": "In our tests on 74 crystals, 83 quadrupole couplings of various elements lay typically 10% from the measured ones, and within 25% four times in five, though small ones can be far off."}, "notes": ["The gradients are for atoms at rest. Vzz is the tensor's principal value of largest size. A coupling is the size of eQVzz/h, for the isotope's tabulated quadrupole moment Q (Stone, IAEA, INDC(NDS)-0833, 2021). A site's number counts its element's sites in the structure's order.", "Spin–orbit coupling is left out, which can move the gradients at and beside In. In our tests it moved some heavy elements' by next to nothing, and Bi's in Bi₂Se₃ by over half.", "The remaining notes are on the crystal's structure and ground state.", "r²SCAN binds monovalent Cu in halides too weakly against divalent Cu and the metal, by 0.3 to 0.5 eV for each Cu atom in our tests against measurement. So it makes the real CuCl, CuBr and CuI unstable, and halides with less Cu too stable.", "r²SCAN+rVV10 puts Cu's and Ag's filled d levels too high, so such a compound's gap is typically 1 to 2 eV too narrow, and can close."], "structure": {"cell": {"a": 6.772, "c": 28.644}, "sites": [["Cs", "3a", 0, 0, 0], ["Cu", "3b", 0, 0, 0.5], ["In", "6c", 0, 0, 0.2443], ["Br", "6c", 0, 0, 0.3326], ["Br", "18f", 0.0259, 0.3321, 0.5533]], "relaxed_in": "r²SCAN+rVV10", "starting_structure": "a calculated one from the Alexandria database"}, "values": {"sites": {"Cs": {"Vzz_1e21_V_per_m2": 1.15, "asymmetry": 0.0, "isotope": "133Cs", "quadrupole_coupling_size_MHz": 0.096, "highest_NQR_line_MHz": 0.021}, "Cu": {"Vzz_1e21_V_per_m2": -0.76, "asymmetry": 0.0, "Vzz_axis": "along c", "isotope": "63Cu", "quadrupole_coupling_size_MHz": 4.05, "highest_NQR_line_MHz": 2.02}, "In": {"Vzz_1e21_V_per_m2": 0.55, "asymmetry": 0.0, "isotope": "115In", "quadrupole_coupling_size_MHz": 10.2, "highest_NQR_line_MHz": 1.7}, "Br1": {"Vzz_1e21_V_per_m2": 34.8, "asymmetry": 0.0, "isotope": "79Br", "quadrupole_coupling_size_MHz": 260, "highest_NQR_line_MHz": 130}, "Br2": {"Vzz_1e21_V_per_m2": 36.0, "asymmetry": 0.43, "isotope": "79Br", "quadrupole_coupling_size_MHz": 269, "highest_NQR_line_MHz": 138}}}, "ground_state": {"method": "r²SCAN+rVV10", "program": "dft", "energy_above_hull_meV_per_atom": 55, "magnetic_order": "none"}, "notes_on_the_results": {"notes": ["By Löwdin's projections, Cu's d orbitals hold 9.89 electrons, and dxy + dx²−y² − (dxz + dyz)/2 − dz² is −0.01, with z along the axis of Vzz. These counts move charge from anions to cations, so they compare only between sites with like neighbours, and to about 0.03 electron. A positive imbalance makes Vzz more positive, but uneven p orbitals, which aren't counted, often outweigh it."]}, "run_times": {"this_property": ["r²SCAN+rVV10 single point with electric field gradients (12 atoms, 108 k-points): 34 s on 4 vCPUs (Intel Xeon).", "r²SCAN+rVV10 single point (12 atoms, 108 k-points): 44 s on 4 vCPUs (Intel Xeon).", "Together these used 5.2 vCPU-minutes."]}}